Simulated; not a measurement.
{"formula": "Ca2AuGa3Al4", "space_group": "P-4m2", "property": "Bader charges", "method": {"name": "r²SCAN, with Bader's analysis of the density", "program": "our DFT code", "known_error": "In our tests on over 100 crystals, our DFT code's and VASP's mean charges of an element differed by 0.01 e in the median, and by about 0.3 e at most, in perchlorates, where our DFT code's match a calculation with all the electrons."}, "notes": ["Sites are numbered by element in the order of the structure's list, and are given only where an element's atoms differ by 0.05 e or more.", "A Bader charge is not an oxidation state: in a salt it's usually smaller, and in an alloy it also counts how the atoms share the space.", "Our own script averages the atoms' charges, and gives any maximum of the density on a bond between two like atoms of a non-metal or metalloid to those atoms.", "Electrons between the atoms, as in an electride, count as an atom's unless the density has a maximum there.", "The values leave out spin–orbit coupling."], "structure": {"cell": {"a": 4.245, "c": 11.009}, "sites": [["Ca", "2g", 0, 0.5, 0.2444], ["Au", "1a", 0, 0, 0], ["Ga", "1b", 0.5, 0.5, 0], ["Ga", "2g", 0, 0.5, 0.6399], ["Al", "1c", 0.5, 0.5, 0.5], ["Al", "1d", 0, 0, 0.5], ["Al", "2g", 0, 0.5, 0.8672]], "relaxed_in": "r²SCAN", "starting_structure": "a calculated one from the Alexandria database"}, "values": {"mean_charges_e": {"Ca": 1.39, "Au": -2.16, "Ga": -1.83, "Al": 1.21}, "charges_of_unlike_sites_e": {"Ga1": -0.99, "Ga2": -2.24, "Al1": 1.08, "Al2": 1.08, "Al3": 1.35}, "mean_basin_volumes_Å3": {"Ca": 14.6, "Au": 31.4, "Ga": 29.7, "Al": 12.2}}, "ground_state": {"method": "r²SCAN", "program": "our DFT code", "energy_above_hull_meV_per_atom": 56, "magnetic_order": "none"}, "run_times": {"this_property": ["Our DFT code, r²SCAN single point with Bader charges (10 atoms, 432 k-points): 38 s on 4 vCPUs (Intel Xeon)."]}}